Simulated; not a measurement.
{"formula": "Cu2InAlSe2S2", "space_group": "C2", "property": "Seebeck coefficient against doping and temperature", "of": {"carriers": "electrons"}, "method": {"name": "Boltzmann equation at a constant relaxation time, on r²SCAN's bands with spin–orbit coupling", "program": "The DFT code and BoltzTraP2 26.3.1", "known_error": "In our tests on 18 doped crystals with gaps under 1 eV in r²SCAN, it missed 76 measured coefficients by 24 μV/K in the median, and nine in ten by under 100."}, "notes": ["BoltzTraP2 interpolated the bands from 469 k-points that symmetry leaves distinct, and misses further points near the edges by about 1 meV.", "Each mass is that of one parabolic band with as many electrons and the same conductivity or Seebeck coefficient. Those are of the electrons alone, and count the undoped crystal's own among them.", "The values without an axis are for grains of all orientations side by side. In so low a symmetry the axes are the conductivity's principal ones, which are found anew at each doping and temperature.", "While one sign of carrier conducts, the coefficient depends on how the relaxation time changes with energy, and not on its length. The second set of values has scattering in proportion to the density of states, which in doped crystals missed measurements by more, nearly always falling short, and sometimes had the wrong sign.", "Doping only moves the Fermi level in the static crystal's bands, which is crude at 10²¹ per cm³. Phonon drag and polarons are left out, and whether the crystal can be so doped or so heated isn't calculated.", "The remaining notes are on the crystal's structure and ground state.", "r²SCAN puts Cu's and Ag's filled d levels too high, so such a compound's gap is typically 0.6 to 1.1 eV too narrow, and can close."], "caution": "Some of these results are doubtful; see the notes after them.", "values": {"net_doping_per_cm3": [1e+18, 1e+19, 1e+20, 1e+21], "seebeck_coefficient_microvolt_per_K": {"300 K": [-258, -98, -28, null], "600 K": [-351, -170, -58, null], "900 K": [-399, -223, -89, null]}, "seebeck_coefficient_with_scattering_by_density_of_states_microvolt_per_K": {"300 K": [-204, -57, -4, null], "600 K": [-290, -112, -10, null], "900 K": [-338, -156, -21, null]}, "seebeck_coefficient_by_axis_microvolt_per_K": {"best conducting": {"300 K": [-258, -98, -29, null], "600 K": [-351, -170, -58, null], "900 K": [-400, -224, -90, null]}, "second": {"300 K": [-258, -98, -29, null], "600 K": [-352, -170, -59, null], "900 K": [-401, -224, -92, null]}, "third": {"300 K": [-257, -98, -28, null], "600 K": [-350, -169, -56, null], "900 K": [-396, -221, -85, null]}}, "conductivity_over_relaxation_time_1e18_per_ohm_m_s": {"300 K": [0.17, 1.5, 10, null], "600 K": [0.15, 1.4, 9.7, null], "900 K": [0.14, 1.3, 9.2, null]}, "conductivity_over_relaxation_time_by_axis_1e18_per_ohm_m_s": {"best conducting": {"300 K": [0.18, 1.6, 11, null], "600 K": [0.16, 1.5, 11, null], "900 K": [0.15, 1.4, 10, null]}, "second": {"300 K": [0.17, 1.5, 10, null], "600 K": [0.15, 1.4, 9.8, null], "900 K": [0.14, 1.3, 9.3, null]}, "third": {"300 K": [0.15, 1.4, 9.0, null], "600 K": [0.14, 1.3, 8.7, null], "900 K": [0.13, 1.1, 8.2, null]}}, "undoped_seebeck_coefficient_microvolt_per_K": {"600 K": -580, "900 K": -387}, "undoped_seebeck_coefficient_with_scattering_by_density_of_states_microvolt_per_K": {"600 K": -730, "900 K": -463}, "undoped_seebeck_coefficient_by_axis_microvolt_per_K": {"best conducting": {"600 K": -590, "900 K": -393}, "second": {"600 K": -600, "900 K": -401}, "third": {"600 K": -547, "900 K": -366}}, "undoped_conductivity_over_relaxation_time_1e18_per_ohm_m_s": {"600 K": 0.00095, "900 K": 0.036}, "undoped_conductivity_over_relaxation_time_by_axis_1e18_per_ohm_m_s": {"best conducting": {"600 K": 0.001, "900 K": 0.038}, "second": {"600 K": 0.00094, "900 K": 0.035}, "third": {"600 K": 0.00089, "900 K": 0.033}}, "undoped_carriers_of_each_sign_per_cm3": {"600 K": 5700000000000000.0, "900 K": 2.4e+17}, "fermi_level_above_the_conduction_band_bottom_eV": {"300 K": [-0.01, 0.09, 0.37, null], "600 K": [-0.08, 0.07, 0.36, null], "900 K": [-0.17, 0.02, 0.33, null]}, "conductivity_mass_in_electron_masses": {"300 K": [0.17, 0.19, 0.28, null], "600 K": [0.19, 0.2, 0.29, null], "900 K": [0.21, 0.22, 0.31, null]}, "seebeck_mass_in_electron_masses": {"300 K": [0.16, 0.16, 0.2, null], "600 K": [0.16, 0.17, 0.21, null], "900 K": [0.18, 0.18, 0.23, null]}, "highest_power_factor_over_relaxation_time_1e10_W_per_m_K2_s": {"300 K": 1.5, "600 K": 4.1, "900 K": 8.1}, "doping_at_that_power_factor_per_cm3": {"300 K": 6e+18, "600 K": 2e+19, "900 K": 2e+20}, "seebeck_coefficient_at_that_power_factor_microvolt_per_K": {"300 K": -131, "600 K": -137, "900 K": -71}, "with_a_coefficient_of_at_least_100_microvolt_per_K": {"highest_power_factor_over_relaxation_time_1e10_W_per_m_K2_s": {"900 K": 7.5}, "doping_at_that_power_factor_per_cm3": {"900 K": 4e+19}, "seebeck_coefficient_at_that_power_factor_microvolt_per_K": {"900 K": -131}}, "gap_of_these_bands_eV": 0.92}, "structure": {"cell": {"a": 7.822, "b": 11.091, "c": 5.544, "beta": 134.79}, "sites": [["Cu", "2a", 0, 0, 0], ["Cu", "2b", 0, 0.7211, 0.5], ["In", "2a", 0, 0.4868, 0], ["Al", "2b", 0, 0.2294, 0.5], ["Se", "4c", 0.2315, 0.8518, 0.9993], ["S", "4c", 0.2331, 0.1162, 0.4779]], "relaxed_in": "r²SCAN", "starting_structure": "a calculated one from the Open Quantum Materials Database"}, "ground_state": {"method": "r²SCAN", "program": "dft", "energy_above_hull_meV_per_atom": 45, "magnetic_order": "none"}, "notes_on_the_results": {"notes": ["The undoped crystal's own electrons and holes change the coefficient by 10 μV/K or more up to 10¹⁸ per cm³ at 900 K, and the second set's often at heavier doping and lower temperature too. Those values hang on the gap, and on giving electrons and holes the same relaxation time. r²SCAN usually makes a gap too narrow. HSE06 gives these bands a gap of 1.71 eV.", "The bands have a gap of 0.92 eV, against a gap of 0.93 eV without spin–orbit coupling.", "Within 0.3 eV of their bottom, the conduction bands have minima at Γ (one valley).", "The undoped values hang on the gap, and the coefficient above all on the assumption that electrons and holes have the same relaxation time. At 600 K they hold only for a perfect crystal, since a real one's defects can outnumber so few carriers. At 600 K the coefficient can be tens of μV/K off, since the sums count no state over 18 kT from the Fermi level. At 300 K the gap is too wide for the sums to give them.", "A null Seebeck coefficient at one doping is where the Fermi level would lie over 0.5 eV beyond the gap, which wasn't calculated.", "The highest power factor is sought among the dopings of 10¹⁷ to 10²¹ per cm³ that give the coefficient the carriers' own sign, and leave the Fermi level within 0.5 eV of the gap. At 900 K it is still rising at one of those limits. At 900 K its coefficient is under 100 μV/K in size, so the carriers' own conduction of heat would leave a poor thermoelectric."]}, "run_times": {"this_property": ["r²SCAN+SOC single point with band energies, 4 runs (8 atoms, 128 k-points): from 34 s (bands at 5 k-points) to 87 s (bands at 221 k-points) on 16 vCPUs (Intel Xeon), summing to 4.2 min.", "BoltzTraP2, band interpolation and Boltzmann transport (8 atoms, 14 bands, 469 irreducible k-points): 27 s on 4 vCPUs (AMD EPYC).", "BoltzTraP2, band interpolation and search for valleys (8 atoms, 14 bands, 469 irreducible k-points): 22 s on 4 vCPUs (AMD EPYC).", "Together these used 71 vCPU-minutes."]}}